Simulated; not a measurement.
{"formula": "Rb3H2(BH4)", "space_group": "Cmc2_1", "property": "orbital make-up of the electronic states", "method": {"name": "r²SCAN, with Löwdin's projections of the states", "program": "our DFT code", "known_error": "In our tests on 61 crystals, our DFT code and VASP agreed within 0.05 eV on a centre and 1 point on a share nine times in ten, but another choice of orbitals often changes a share by 10 to 60% of itself, and typically moves a centre by 0.1 eV, or by 0.3 for an early metal's d and 0.7 for a metal's p."}, "notes": ["Our DFT code projects the states on free atoms' orbitals, made orthogonal by Löwdin's method, and our own script averages over energy, so counts and shares are approximate.", "A shell's centre is the mean energy of the middle 80% of its filled states, over all its element's atoms, and its marks are the means around their 10% and 90% points. Its count includes its share of the bonds, so a formally empty shell has one too.", "Energies are from the valence-band top, and states are counted down to −12 eV, or −17 for Rb 4p and B 2p. A shell may have gaps between its marks, so its centre is a mean and needn't be a level. Weight in a distant band can pull a mark far out, and the centre too.", "The shares of the highest filled and the lowest empty state are means over any states that are degenerate with them. Those within 0.3 eV can differ, since a flatter band nearby can outweigh that state.", "These states are calculated without spin–orbit coupling, which would split Rb 4p.", "The remaining notes are on the crystal's structure and ground state.", "The gap in r²SCAN is typically 20 to 30% too narrow, by our tests."], "caution": "Some of these results are doubtful; see the notes after them.", "values": {"filled_shells": {"Rb 4p": {"electrons_per_atom": 6.0, "centre_eV": -10.67, "lower_mark_eV": -10.9, "upper_mark_eV": -10.4}, "B 2p": {"electrons_per_atom": 2.9, "centre_eV": -3.23, "lower_mark_eV": -3.6, "upper_mark_eV": -2.8}, "H 1s": {"electrons_per_atom": 1.2, "centre_eV": -2.41, "lower_mark_eV": -7.9, "upper_mark_eV": -0.2}}, "shares_within_0.3_eV_of_the_valence_band_top_percent": {"H 1s": 86, "the rest": 14}, "shares_within_0.3_eV_of_the_conduction_band_bottom_percent": {"H 1s": 6, "B 2p": 3, "the rest": 90}, "shares_of_the_highest_filled_state_percent": {"H 1s": 92, "the rest": 8}, "shares_of_the_lowest_empty_state_percent": {"H 1s": 6, "B 2p": 3, "the rest": 90}}, "structure": {"cell": {"a": 12.436, "b": 8.317, "c": 7.564}, "sites": [["Rb", "4a", 0, 0.0211, 0], ["Rb", "8b", 0.1844, 0.413, 0.4262], ["B", "4a", 0, 0.335, 0.7619], ["H", "4a", 0, 0.3615, 0.9207], ["H", "4a", 0, 0.4628, 0.6814], ["H", "8b", 0.0807, 0.2571, 0.7251], ["H", "8b", 0.1675, 0.1152, 0.2421]], "relaxed_in": "r²SCAN", "starting_structure": "a calculated one from the Alexandria database"}, "ground_state": {"method": "r²SCAN", "program": "our DFT code", "energy_above_hull_meV_per_atom": 26, "magnetic_order": "none"}, "notes_on_the_results": {"notes": ["The highest energy at which Rb 4p holds most of the states is −10.18 eV, and the next band begins 1.65 eV above that.", "The rest of the states lies in shells that aren't named, such as most elements' outer s, or in no orbital, as between the atoms. At the conduction-band bottom it is so large that the named shells are a poor description. Most metals' empty p shells aren't projected on, so their neighbours' counts and shares take in part of that weight."]}, "run_times": {"this_property": ["Our DFT code, r²SCAN single point with density of states (20 atoms, 4×4×4 k-mesh, 8×8×8 k-mesh for the density of states): 26 s on 16 vCPUs (AMD EPYC)."]}}